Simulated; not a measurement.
{"formula": "TiMnPt14", "space_group": "P4/mmm", "property": "orbital make-up of the electronic states", "method": {"name": "r²SCAN, with Löwdin's projections of the states", "program": "our DFT code", "known_error": "In our tests on 61 crystals, our DFT code and VASP agreed within 0.05 eV on a centre and 1 point on a share nine times in ten, but another choice of orbitals often changes a share by 10 to 60% of itself, and typically moves a centre by 0.1 eV, or by 0.3 for an early metal's d and 0.7 for a metal's p."}, "notes": ["Our DFT code projects the states on free atoms' orbitals, made orthogonal by Löwdin's method, and our own script averages over energy, so counts and shares are approximate.", "A shell's centre is the mean energy of the middle 80% of its filled states, over all its element's atoms, and its marks are the means around their 10% and 90% points. Its count includes its share of the bonds, so a formally empty shell has one too.", "Energies are from the Fermi level, and states are counted down to −12 eV, or −17 for Ti 3d. A shell may have gaps between its marks, so its centre is a mean and needn't be a level. Weight in a distant band can pull a mark far out, and the centre too.", "Densities of states are of both spins, and are converged to about 5%, except beside narrow peaks and in dips. Those at the Fermi level are averaged over about 0.1 eV, so beside a steep edge they take in its tail.", "The rest of the states lies in shells that aren't named, such as most elements' outer s, or in no orbital, as between the atoms. Most metals' empty p shells aren't projected on, so their neighbours' counts and shares take in part of that weight.", "These states are calculated without spin–orbit coupling, which would split Pt 5d.", "The remaining notes are on the crystal's structure and ground state.", "r²SCAN can give a metal moments that are too large, or that the real one lacks, and can choose the wrong order."], "structure": {"cell": {"a": 5.535, "c": 7.908}, "sites": [["Ti", "1a", 0, 0, 0], ["Mn", "1c", 0.5, 0.5, 0], ["Pt", "1b", 0, 0, 0.5], ["Pt", "1d", 0.5, 0.5, 0.5], ["Pt", "2e", 0, 0.5, 0.5], ["Pt", "2f", 0, 0.5, 0], ["Pt", "8r", 0.2489, 0.2489, 0.2429]], "relaxed_in": "r²SCAN", "starting_structure": "a calculated one from the Alexandria database"}, "values": {"filled_shells": {"Ti 3d": {"electrons_per_atom": 2.7, "centre_eV": -3.03, "lower_mark_eV": -6.1, "upper_mark_eV": -0.7}, "Mn 3d": {"electrons_per_atom": 5.5, "centre_eV": -2.89, "lower_mark_eV": -5.3, "upper_mark_eV": -1.0}, "Pt 5d": {"electrons_per_atom": 8.9, "centre_eV": -3.48, "lower_mark_eV": -6.1, "upper_mark_eV": -0.8}}, "states_at_the_fermi_level_per_eV_per_atom": 1.11, "mean_states_per_eV_per_atom_in_ranges_from_the_fermi_level": {"−1.5 to 0 eV": 1.13, "−0.3 to 0 eV": 1.13, "0 to 0.3 eV": 0.88, "0 to 1.5 eV": 0.56}, "shares_at_the_fermi_level_percent": {"Pt 5d": 87, "Ti 3d": 3, "Mn 3d": 2, "the rest": 8}, "states_at_the_fermi_level_per_eV_per_atom_of_its_element": {"Ti 3d": 0.57, "Mn 3d": 0.29, "Pt 5d": 1.11}}, "ground_state": {"method": "r²SCAN", "program": "our DFT code", "energy_above_hull_meV_per_atom": 33, "magnetic_order": "antiferromagnetic"}, "notes_on_the_results": {"notes": ["Within 1.5 eV of the Fermi level the density of states, per eV and atom and averaged over about 0.1 eV, is highest (1.23) at −0.55 eV. Within 1.5 eV of the Fermi level it is lowest (0.30) at +0.85 eV."]}, "run_times": {"this_property": ["Our DFT code, r²SCAN single point with density of states (32 atoms, 5×5×5 k-mesh, 9×9×9 k-mesh for the density of states, spin-polarised): 4.5 min on 16 vCPUs (Intel Xeon)."]}}